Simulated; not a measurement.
{"material": "amorphous Si₀.₇Sc₀.₃O₁.₈₅ on GaN", "family": "amorphous insulators on GaN and silicon carbide", "design": {"channel": "GaN", "host": "Si", "guest": "Sc", "share": 0.3, "nitrogen": 0}, "what": "one periodic stack of amorphous Si₀.₇Sc₀.₃O₁.₈₅ and GaN(0001), with two interfaces", "formula": "Ga120Sc12H18N120O83Si28", "method": "Quenched from the melt with the learned potential PET-MAD, and partly relaxed in r²SCAN with the channel's inner planes held. The barriers use this stack's line-up, HSE06 edges for the channel, and dielectric-dependent PBE0 edges for the vibrating glass. The channel is two mirrored halves, whose backs are capped with hydrogen and face each other across a gap.", "check_against_measurements": {"summary": "Barriers for holes were compared with 18 photoemission values from three groups, mostly of simple oxides on GaN. A change of insulator within one group's values was 0.63 eV off, against 1.03 eV for predicting no change, but among the metal oxides alone it was hardly better than predicting no change. Barriers for electrons failed the same check (1.6 eV off, no better than no change), and oxynitrides, the interface's own dipole and the other properties are unchecked.", "properties": {"barrier for holes": {"bar": "missed, with an error in a change of 0.63 eV, where 0.5 was allowed and predicting no change gives 1.03", "least_change_taken_as_resolved": "0.65 eV"}}, "failed": {"barrier for electrons": "an error in a change of 1.63 eV, against a bar of 0.50 and 1.60 for predicting no change"}}, "known_limit": "Against 12 measured cases on GaN and SiC, ten of this method's conduction edges were within about 0.8 eV, as often high as low. MgO's was about 3 eV too low, and that of an oxide of Al and Ti 1.5 eV too high. So a change in the barrier for electrons between insulators was no better than predicting none.", "caveats": ["By our own rule, a cell is partly crystallised if its cations' strongest Bragg peak is over half a perfect crystal's. Glassy ones have 0.15 to 0.4 of it, and some lie between.", "The hybrid's gaps of these glasses can miss those of real films by about 2 eV either way. Silica's is 9.9 eV against a measured 8.9 (Afanas'ev and Stesmans, 2000), and MgO's barriers on GaN are 2.3 eV for holes and 0.1 for electrons, against a measured 1.2 and 2.8 (Supardan and colleagues, 2019)."], "against_photoemission": "This very pair wasn't compared. In the check's SiO₂ on GaN, the barrier for holes is within 0.1 eV of the median of 2 series of measurements (whose values span 1.2 eV). This design may miss by another amount.", "quench_ps": 13.8, "partly_crystallised": false, "strongest_bragg_peak_of_the_cations": 0.241, "barriers_ev": {"electrons": 3.282, "holes": 1.819}, "r2scan_gap_at_one_k_point_ev": 2.346, "largest_force_left_ev_angstrom": 0.042, "structure_from_learned_potential": {"lattice_angstrom": [[9.567, 5.524, 0.0], [-9.567, 5.524, 0.0], [0.0, 0.0, 46.577]], "sites_fractional": [["Ga", 0.001, 0.4979, 0.6034], ["Ga", 0.1634, 0.8293, 0.5987], ["Ga", 0.9999, 0.9965, 0.6033], ["Ga", 0.1695, 0.3346, 0.6005], ["Ga", 0.3358, 0.6664, 0.5999], ["Ga", 0.3326, 0.1633, 0.6036], ["Ga", 0.5199, 0.5068, 0.6017], ["Ga", 0.6708, 0.8352, 0.5996], ["Ga", 0.4958, 0.996, 0.603], ["Ga", 0.6667, 0.3291, 0.6048], ["Ga", 0.8132, 0.6534, 0.6016], ["Ga", 0.8357, 0.1643, 0.6024], ["N", 0.1665, 0.6624, 0.5872], ["N", 0.3316, 0.9989, 0.5877], ["N", 0.1659, 0.1637, 0.5895], ["N", 0.3456, 0.5027, 0.5888], ["N", 0.5016, 0.8332, 0.5882], ["N", 0.5003, 0.33, 0.5898], ["N", 0.6666, 0.6728, 0.5844], ["N", 0.8388, 0.0012, 0.5872], ["N", 0.6653, 0.1613, 0.5897], ["N", 0.8334, 0.4963, 0.5899], ["N", 0.9904, 0.8244, 0.5899], ["N", 0.9994, 0.3323, 0.5882], ["Ga", 0.166, 0.6652, 0.5459], ["Ga", 0.3342, 0.0008, 0.5464], ["Ga", 0.1665, 0.1657, 0.5471], ["Ga", 0.336, 0.5008, 0.5466], ["Ga", 0.5005, 0.8338, 0.5463], ["Ga", 0.5001, 0.3325, 0.5474], ["Ga", 0.6665, 0.6674, 0.5444], ["Ga", 0.8345, 0.0007, 0.5462], ["Ga", 0.6666, 0.1659, 0.5475], ["Ga", 0.8335, 0.499, 0.5473], ["Ga", 0.9975, 0.8323, 0.5469], ["Ga", 0.9992, 0.333, 0.5467], ["N", 0.0, 0.5, 0.5329], ["N", 0.1667, 0.8333, 0.5329], ["N", 0.0, 0.0, 0.5329], ["N", 0.1667, 0.3333, 0.5329], ["N", 0.3333, 0.6667, 0.5329], ["N", 0.3333, 0.1667, 0.5329], ["N", 0.5, 0.5, 0.5329], ["N", 0.6667, 0.8333, 0.5329], ["N", 0.5, 0.0, 0.5329], ["N", 0.6667, 0.3333, 0.5329], ["N", 0.8333, 0.6667, 0.5329], ["N", 0.8333, 0.1667, 0.5329], ["Ga", 0.0, 0.5, 0.4909], ["Ga", 0.1667, 0.8333, 0.4909], ["Ga", 0.0, 0.0, 0.4909], ["Ga", 0.1667, 0.3333, 0.4909], ["Ga", 0.3333, 0.6667, 0.4909], ["Ga", 0.3333, 0.1667, 0.4909], ["Ga", 0.5, 0.5, 0.4909], ["Ga", 0.6667, 0.8333, 0.4909], ["Ga", 0.5, 0.0, 0.4909], ["Ga", 0.6667, 0.3333, 0.4909], ["Ga", 0.8333, 0.6667, 0.4909], ["Ga", 0.8333, 0.1667, 0.4909], ["N", 0.1667, 0.6667, 0.4771], ["N", 0.3333, 1.0, 0.4771], ["N", 0.1667, 0.1667, 0.4771], ["N", 0.3333, 0.5, 0.4771], ["N", 0.5, 0.8333, 0.4771], ["N", 0.5, 0.3333, 0.4771], ["N", 0.6667, 0.6667, 0.4771], ["N", 0.8333, 1.0, 0.4771], ["N", 0.6667, 0.1667, 0.4771], ["N", 0.8333, 0.5, 0.4771], ["N", 0.0, 0.8333, 0.4771], ["N", 1.0, 0.3333, 0.4771], ["Ga", 0.1667, 0.6667, 0.4351], ["Ga", 0.3333, 1.0, 0.4351], ["Ga", 0.1667, 0.1667, 0.4351], ["Ga", 0.3333, 0.5, 0.4351], ["Ga", 0.5, 0.8333, 0.4351], ["Ga", 0.5, 0.3333, 0.4351], ["Ga", 0.6667, 0.6667, 0.4351], ["Ga", 0.8333, 1.0, 0.4351], ["Ga", 0.6667, 0.1667, 0.4351], ["Ga", 0.8333, 0.5, 0.4351], ["Ga", 0.0, 0.8333, 0.4351], ["Ga", 1.0, 0.3333, 0.4351], ["N", 0.0, 0.5, 0.4214], ["N", 0.1667, 0.8333, 0.4214], ["N", 0.0, 0.0, 0.4214], ["N", 0.1667, 0.3333, 0.4214], ["N", 0.3333, 0.6667, 0.4214], ["N", 0.3333, 0.1667, 0.4214], ["N", 0.5, 0.5, 0.4214], ["N", 0.6667, 0.8333, 0.4214], ["N", 0.5, 0.0, 0.4214], ["N", 0.6667, 0.3333, 0.4214], ["N", 0.8333, 0.6667, 0.4214], ["N", 0.8333, 0.1667, 0.4214], ["Ga", 0.0, 0.5, 0.3793], ["Ga", 0.1667, 0.8333, 0.3793], ["Ga", 0.0, 0.0, 0.3793], ["Ga", 0.1667, 0.3333, 0.3793], ["Ga", 0.3333, 0.6667, 0.3793], ["Ga", 0.3333, 0.1667, 0.3793], ["Ga", 0.5, 0.5, 0.3793], ["Ga", 0.6667, 0.8333, 0.3793], ["Ga", 0.5, 0.0, 0.3793], ["Ga", 0.6667, 0.3333, 0.3793], ["Ga", 0.8333, 0.6667, 0.3793], ["Ga", 0.8333, 0.1667, 0.3793], ["N", 0.1667, 0.6667, 0.3656], ["N", 0.3333, 1.0, 0.3656], ["N", 0.1667, 0.1667, 0.3656], ["N", 0.3333, 0.5, 0.3656], ["N", 0.5, 0.8333, 0.3656], ["N", 0.5, 0.3333, 0.3656], ["N", 0.6667, 0.6667, 0.3656], ["N", 0.8333, 1.0, 0.3656], ["N", 0.6667, 0.1667, 0.3656], ["N", 0.8333, 0.5, 0.3656], ["N", 0.0, 0.8333, 0.3656], ["N", 1.0, 0.3333, 0.3656], ["H", 0.3333, 1.0, 0.3437], ["H", 0.1667, 0.1667, 0.3437], ["H", 0.3333, 0.5, 0.3437], ["H", 0.5, 0.8333, 0.3437], ["H", 0.6667, 0.6667, 0.3437], ["H", 0.6667, 0.1667, 0.3437], ["H", 0.8333, 0.5, 0.3437], ["H", 0.0, 0.8333, 0.3437], ["H", 1.0, 0.3333, 0.3437], ["Ga", 0.002, 0.498, 0.9985], ["Ga", 0.1598, 0.8269, 0.9985], ["Ga", 0.9982, 0.0016, 0.9999], ["Ga", 0.1688, 0.3358, 0.0041], ["Ga", 0.3343, 0.6693, 0.0013], ["Ga", 0.3332, 0.1638, 0.0068], ["Ga", 0.4936, 0.4995, 0.9984], ["Ga", 0.6701, 0.8314, 0.9968], ["Ga", 0.506, 0.9974, 0.0003], ["Ga", 0.6684, 0.3316, 0.001], ["Ga", 0.8296, 0.6584, 0.9993], ["Ga", 0.8347, 0.1666, 0.0003], ["N", 0.1636, 0.6665, 0.0142], ["N", 0.3318, 0.9943, 0.0122], ["N", 0.1682, 0.1658, 0.0153], ["N", 0.3339, 0.5019, 0.0151], ["N", 0.5068, 0.8332, 0.0138], ["N", 0.4997, 0.3338, 0.0131], ["N", 0.6636, 0.6609, 0.0122], ["N", 0.8312, 0.9979, 0.0137], ["N", 0.6695, 0.167, 0.0148], ["N", 0.8341, 0.4962, 0.0141], ["N", 0.996, 0.8327, 0.0125], ["N", 0.0009, 0.3334, 0.0148], ["Ga", 0.1656, 0.666, 0.0555], ["Ga", 0.3329, 0.9968, 0.0559], ["Ga", 0.1653, 0.166, 0.0572], ["Ga", 0.3342, 0.5011, 0.0564], ["Ga", 0.5021, 0.8332, 0.0554], ["Ga", 0.5019, 0.3357, 0.0561], ["Ga", 0.6666, 0.6667, 0.0546], ["Ga", 0.8321, 0.9992, 0.0553], ["Ga", 0.6678, 0.1669, 0.056], ["Ga", 0.8344, 0.5, 0.0556], ["Ga", 0.9993, 0.8331, 0.055], ["Ga", 0.9991, 0.3339, 0.0561], ["N", 0.0, 0.5, 0.0695], ["N", 0.1667, 0.8333, 0.0695], ["N", 0.0, 0.0, 0.0695], ["N", 0.1667, 0.3333, 0.0695], ["N", 0.3333, 0.6667, 0.0695], ["N", 0.3333, 0.1667, 0.0695], ["N", 0.5, 0.5, 0.0695], ["N", 0.6667, 0.8333, 0.0695], ["N", 0.5, 0.0, 0.0695], ["N", 0.6667, 0.3333, 0.0695], ["N", 0.8333, 0.6667, 0.0695], ["N", 0.8333, 0.1667, 0.0695], ["Ga", 0.0, 0.5, 0.1115], ["Ga", 0.1667, 0.8333, 0.1115], ["Ga", 0.0, 0.0, 0.1115], ["Ga", 0.1667, 0.3333, 0.1115], ["Ga", 0.3333, 0.6667, 0.1115], ["Ga", 0.3333, 0.1667, 0.1115], ["Ga", 0.5, 0.5, 0.1115], ["Ga", 0.6667, 0.8333, 0.1115], ["Ga", 0.5, 0.0, 0.1115], ["Ga", 0.6667, 0.3333, 0.1115], ["Ga", 0.8333, 0.6667, 0.1115], ["Ga", 0.8333, 0.1667, 0.1115], ["N", 0.1667, 0.6667, 0.1253], ["N", 0.3333, 1.0, 0.1253], ["N", 0.1667, 0.1667, 0.1253], ["N", 0.3333, 0.5, 0.1253], ["N", 0.5, 0.8333, 0.1253], ["N", 0.5, 0.3333, 0.1253], ["N", 0.6667, 0.6667, 0.1253], ["N", 0.8333, 1.0, 0.1253], ["N", 0.6667, 0.1667, 0.1253], ["N", 0.8333, 0.5, 0.1253], ["N", 0.0, 0.8333, 0.1253], ["N", 1.0, 0.3333, 0.1253], ["Ga", 0.1667, 0.6667, 0.1673], ["Ga", 0.3333, 1.0, 0.1673], ["Ga", 0.1667, 0.1667, 0.1673], ["Ga", 0.3333, 0.5, 0.1673], ["Ga", 0.5, 0.8333, 0.1673], ["Ga", 0.5, 0.3333, 0.1673], ["Ga", 0.6667, 0.6667, 0.1673], ["Ga", 0.8333, 1.0, 0.1673], ["Ga", 0.6667, 0.1667, 0.1673], ["Ga", 0.8333, 0.5, 0.1673], ["Ga", 0.0, 0.8333, 0.1673], ["Ga", 1.0, 0.3333, 0.1673], ["N", 0.0, 0.5, 0.181], ["N", 0.1667, 0.8333, 0.181], ["N", 0.0, 0.0, 0.181], ["N", 0.1667, 0.3333, 0.181], ["N", 0.3333, 0.6667, 0.181], ["N", 0.3333, 0.1667, 0.181], ["N", 0.5, 0.5, 0.181], ["N", 0.6667, 0.8333, 0.181], ["N", 0.5, 0.0, 0.181], ["N", 0.6667, 0.3333, 0.181], ["N", 0.8333, 0.6667, 0.181], ["N", 0.8333, 0.1667, 0.181], ["Ga", 0.0, 0.5, 0.223], ["Ga", 0.1667, 0.8333, 0.223], ["Ga", 0.0, 0.0, 0.223], ["Ga", 0.1667, 0.3333, 0.223], ["Ga", 0.3333, 0.6667, 0.223], ["Ga", 0.3333, 0.1667, 0.223], ["Ga", 0.5, 0.5, 0.223], ["Ga", 0.6667, 0.8333, 0.223], ["Ga", 0.5, 0.0, 0.223], ["Ga", 0.6667, 0.3333, 0.223], ["Ga", 0.8333, 0.6667, 0.223], ["Ga", 0.8333, 0.1667, 0.223], ["N", 0.1667, 0.6667, 0.2368], ["N", 0.3333, 1.0, 0.2368], ["N", 0.1667, 0.1667, 0.2368], ["N", 0.3333, 0.5, 0.2368], ["N", 0.5, 0.8333, 0.2368], ["N", 0.5, 0.3333, 0.2368], ["N", 0.6667, 0.6667, 0.2368], ["N", 0.8333, 1.0, 0.2368], ["N", 0.6667, 0.1667, 0.2368], ["N", 0.8333, 0.5, 0.2368], ["N", 0.0, 0.8333, 0.2368], ["N", 1.0, 0.3333, 0.2368], ["H", 0.3333, 1.0, 0.2587], ["H", 0.1667, 0.1667, 0.2587], ["H", 0.3333, 0.5, 0.2587], ["H", 0.5, 0.8333, 0.2587], ["H", 0.6667, 0.6667, 0.2587], ["H", 0.6667, 0.1667, 0.2587], ["H", 0.8333, 0.5, 0.2587], ["H", 0.0, 0.8333, 0.2587], ["H", 1.0, 0.3333, 0.2587], ["O", 0.5897, 0.7099, 0.6887], ["Si", 0.6372, 0.8592, 0.7028], ["O", 0.2414, 0.0562, 0.889], ["O", 0.9916, 0.6442, 0.9168], ["O", 0.0667, 0.2323, 0.6977], ["O", 0.424, 0.7203, 0.8646], ["O", 0.1104, 0.2339, 0.8179], ["O", 0.0293, 0.4988, 0.6427], ["O", 0.484, 0.9171, 0.823], ["O", 0.2344, 0.0447, 0.6952], ["O", 0.5366, 0.9234, 0.7042], ["O", 0.775, 0.4566, 0.8865], ["O", 0.9494, 0.3709, 0.9024], ["Si", 0.3084, 0.3996, 0.941], ["O", 0.6129, 0.5266, 0.7981], ["Si", 0.014, 0.1846, 0.9497], ["O", 0.501, 0.2613, 0.7915], ["Si", 0.5251, 0.8065, 0.8385], ["Si", 0.6688, 0.6837, 0.81], ["O", 0.2112, 0.4942, 0.6853], ["O", 0.0247, 0.0564, 0.9625], ["O", 0.3781, 0.3728, 0.8265], ["O", 0.3157, 0.8033, 0.9067], ["O", 0.4491, 0.9402, 0.6405], ["Si", 0.2247, 0.3579, 0.6962], ["Si", 0.0755, 0.5251, 0.8108], ["Si", 0.6599, 0.3057, 0.6766], ["O", 0.3102, 0.2808, 0.9213], ["O", 0.6671, 0.2965, 0.6424], ["O", 0.1249, 0.8029, 0.9587], ["O", 0.508, 0.1191, 0.7469], ["Sc", 0.8163, 0.8421, 0.8703], ["Sc", 0.2781, 0.8698, 0.8166], ["O", 0.2181, 0.7641, 0.8518], ["O", 0.2917, 0.4083, 0.7784], ["Sc", 0.875, 0.1847, 0.7048], ["O", 0.2767, 0.8486, 0.7502], ["O", 0.7407, 0.6427, 0.7363], ["Si", 0.5973, 0.2308, 0.7699], ["O", 0.6676, 0.5601, 0.6314], ["Sc", 0.845, 0.43, 0.9316], ["O", 0.2055, 0.5014, 0.82], ["Si", 0.342, 0.5176, 0.7519], ["O", 0.0066, 0.8159, 0.8698], ["Sc", 0.6991, 0.0989, 0.8318], ["O", 0.1665, 0.818, 0.6382], ["O", 0.3314, 0.6868, 0.9637], ["Si", 0.1333, 0.974, 0.8627], ["Si", 0.0459, 0.1963, 0.85], ["O", 0.5493, 0.0277, 0.9627], ["Si", 0.9736, 0.7398, 0.9415], ["O", 0.5052, 0.6307, 0.7541], ["Si", 0.8464, 0.302, 0.769], ["O", 0.7639, 0.7176, 0.8376], ["O", 0.42, 0.1283, 0.9343], ["Si", 0.171, 0.5031, 0.6527], ["O", 0.9794, 0.4039, 0.7877], ["O", 0.3109, 0.4151, 0.7255], ["O", 0.843, 0.6242, 0.9607], ["O", 0.8024, 0.9786, 0.9094], ["Sc", 0.395, 0.9731, 0.7174], ["O", 0.5288, 0.6957, 0.8166], ["O", 0.2503, 0.594, 0.7506], ["O", 0.8522, 0.1284, 0.6404], ["Si", 0.3423, 0.1769, 0.6752], ["Si", 0.1108, 0.3972, 0.898], ["O", 0.7046, 0.8671, 0.7343], ["Sc", 0.9752, 0.6115, 0.8721], ["O", 0.7447, 0.7833, 0.7827], ["O", 0.7046, 0.7242, 0.9023], ["O", 0.499, 0.2748, 0.8879], ["O", 0.6698, 0.1941, 0.8635], ["O", 0.2596, 0.8241, 0.6856], ["Si", 0.3049, 0.8191, 0.6532], ["O", 0.4451, 0.4781, 0.9601], ["O", 0.0085, 0.4937, 0.9591], ["Si", 0.5745, 0.1596, 0.9444], ["O", 0.1938, 0.3864, 0.6375], ["Si", 0.8348, 0.9832, 0.6519], ["O", 0.3117, 0.1297, 0.642], ["O", 0.4938, 0.195, 0.6859], ["O", 0.1685, 0.3201, 0.9634], ["O", 0.8797, 0.2192, 0.746], ["Si", 0.5213, 0.3813, 0.8147], ["Sc", 0.8159, 0.1572, 0.8972], ["Si", 0.3645, 0.1819, 0.9075], ["O", 0.6833, 0.9177, 0.8491], ["O", 0.0318, 0.0469, 0.8597], ["O", 0.9078, 0.7249, 0.686], ["O", 0.149, 0.677, 0.7922], ["Sc", 0.7029, 0.6359, 0.672], ["O", 0.889, 0.1716, 0.8522], ["Sc", 0.09, 0.8783, 0.6732], ["O", 0.771, 0.2762, 0.6928], ["Si", 0.1735, 0.6848, 0.7551], ["O", 0.6601, 0.3141, 0.9613], ["O", 0.1538, 0.5628, 0.8845], ["Si", 0.7751, 0.8391, 0.9278], ["Si", 0.6436, 0.326, 0.8708], ["O", 0.0251, 0.6158, 0.7392], ["O", 0.0348, 0.2236, 0.916], ["O", 0.7105, 0.8389, 0.6383], ["Si", 0.6741, 0.7267, 0.7512], ["O", 0.9769, 0.5249, 0.8354], ["O", 0.2989, 0.6686, 0.6418], ["Si", 0.2883, 0.7198, 0.8776], ["O", 0.7071, 0.1921, 0.7905], ["O", 0.6917, 0.4592, 0.6886], ["Sc", 0.8458, 0.5659, 0.7206], ["O", 0.9318, 0.8497, 0.9298], ["O", 0.791, 0.9792, 0.686], ["Sc", 0.1977, 0.6649, 0.9368], ["O", 0.3279, 0.3149, 0.6791], ["O", 0.6893, 0.203, 0.9192], ["O", 0.2476, 0.4788, 0.9206], ["O", 0.215, 0.9902, 0.8329], ["O", 0.7464, 0.367, 0.7567], ["O", 0.6153, 0.3737, 0.8399], ["O", 0.9793, 0.9745, 0.645], ["Si", 0.2499, 0.3841, 0.8114], ["O", 0.1455, 0.3304, 0.8698], ["O", 0.8795, 0.1893, 0.9616], ["O", 0.7063, 0.8227, 0.9588]]}, "structure_after_r2scan": {"lattice_angstrom": [[9.567, 5.524, 0.0], [-9.567, 5.524, 0.0], [0.0, 0.0, 46.577]], "sites_fractional": [["Ga", 0.0005, 0.4999, 0.6034], ["Ga", 0.1634, 0.8313, 0.5992], ["Ga", 0.0004, 0.9992, 0.6034], ["Ga", 0.1697, 0.3373, 0.601], ["Ga", 0.3357, 0.6684, 0.6004], ["Ga", 0.3328, 0.1657, 0.6042], ["Ga", 0.5196, 0.5089, 0.602], ["Ga", 0.672, 0.8367, 0.6001], ["Ga", 0.496, 0.9978, 0.6033], ["Ga", 0.6667, 0.3307, 0.605], ["Ga", 0.8128, 0.6549, 0.602], ["Ga", 0.8363, 0.1668, 0.602], ["N", 0.1671, 0.6649, 0.5875], ["N", 0.3318, 0.0013, 0.588], ["N", 0.1665, 0.1665, 0.5898], ["N", 0.3456, 0.5052, 0.589], ["N", 0.5023, 0.8347, 0.5887], ["N", 0.5007, 0.3321, 0.59], ["N", 0.667, 0.6744, 0.5844], ["N", 0.8391, 0.0028, 0.5872], ["N", 0.6654, 0.1634, 0.5898], ["N", 0.8328, 0.4981, 0.5899], ["N", 0.9907, 0.8267, 0.5902], ["N", 0.0001, 0.3348, 0.5881], ["Ga", 0.1661, 0.6656, 0.5461], ["Ga", 0.3342, 0.0013, 0.5466], ["Ga", 0.1667, 0.1663, 0.5473], ["Ga", 0.3361, 0.5012, 0.5468], ["Ga", 0.5007, 0.834, 0.5466], ["Ga", 0.5, 0.3328, 0.5475], ["Ga", 0.6665, 0.6676, 0.5445], ["Ga", 0.8346, 0.0007, 0.5462], ["Ga", 0.6664, 0.1662, 0.5475], ["Ga", 0.8334, 0.4994, 0.5474], ["Ga", 0.9973, 0.8324, 0.5471], ["Ga", 0.9994, 0.3334, 0.5467], ["N", 0.0, 0.5, 0.5329], ["N", 0.1667, 0.8333, 0.5329], ["N", 0.0, 0.0, 0.5329], ["N", 0.1667, 0.3333, 0.5329], ["N", 0.3333, 0.6667, 0.5329], ["N", 0.3333, 0.1667, 0.5329], ["N", 0.5, 0.5, 0.5329], ["N", 0.6667, 0.8333, 0.5329], ["N", 0.5, 0.0, 0.5329], ["N", 0.6667, 0.3333, 0.5329], ["N", 0.8333, 0.6667, 0.5329], ["N", 0.8333, 0.1667, 0.5329], ["Ga", 0.0, 0.5, 0.4909], ["Ga", 0.1667, 0.8333, 0.4909], ["Ga", 0.0, 0.0, 0.4909], ["Ga", 0.1667, 0.3333, 0.4909], ["Ga", 0.3333, 0.6667, 0.4909], ["Ga", 0.3333, 0.1667, 0.4909], ["Ga", 0.5, 0.5, 0.4909], ["Ga", 0.6667, 0.8333, 0.4909], ["Ga", 0.5, 0.0, 0.4909], ["Ga", 0.6667, 0.3333, 0.4909], ["Ga", 0.8333, 0.6667, 0.4909], ["Ga", 0.8333, 0.1667, 0.4909], ["N", 0.1667, 0.6667, 0.4771], ["N", 0.3333, 1.0, 0.4771], ["N", 0.1667, 0.1667, 0.4771], ["N", 0.3333, 0.5, 0.4771], ["N", 0.5, 0.8333, 0.4771], ["N", 0.5, 0.3333, 0.4771], ["N", 0.6667, 0.6667, 0.4771], ["N", 0.8333, 1.0, 0.4771], ["N", 0.6667, 0.1667, 0.4771], ["N", 0.8333, 0.5, 0.4771], ["N", 0.0, 0.8333, 0.4771], ["N", 1.0, 0.3333, 0.4771], ["Ga", 0.1667, 0.6667, 0.4351], ["Ga", 0.3333, 1.0, 0.4351], ["Ga", 0.1667, 0.1667, 0.4351], ["Ga", 0.3333, 0.5, 0.4351], ["Ga", 0.5, 0.8333, 0.4351], ["Ga", 0.5, 0.3333, 0.4351], ["Ga", 0.6667, 0.6667, 0.4351], ["Ga", 0.8333, 1.0, 0.4351], ["Ga", 0.6667, 0.1667, 0.4351], ["Ga", 0.8333, 0.5, 0.4351], ["Ga", 0.0, 0.8333, 0.4351], ["Ga", 1.0, 0.3333, 0.4351], ["N", 0.0, 0.5, 0.4214], ["N", 0.1667, 0.8333, 0.4214], ["N", 0.0, 0.0, 0.4214], ["N", 0.1667, 0.3333, 0.4214], ["N", 0.3333, 0.6667, 0.4214], ["N", 0.3333, 0.1667, 0.4214], ["N", 0.5, 0.5, 0.4214], ["N", 0.6667, 0.8333, 0.4214], ["N", 0.5, 0.0, 0.4214], ["N", 0.6667, 0.3333, 0.4214], ["N", 0.8333, 0.6667, 0.4214], ["N", 0.8333, 0.1667, 0.4214], ["Ga", 0.0, 0.5, 0.3793], ["Ga", 0.1667, 0.8333, 0.3793], ["Ga", 0.0, 0.0, 0.3793], ["Ga", 0.1667, 0.3333, 0.3793], ["Ga", 0.3333, 0.6667, 0.3793], ["Ga", 0.3333, 0.1667, 0.3793], ["Ga", 0.5, 0.5, 0.3793], ["Ga", 0.6667, 0.8333, 0.3793], ["Ga", 0.5, 0.0, 0.3793], ["Ga", 0.6667, 0.3333, 0.3793], ["Ga", 0.8333, 0.6667, 0.3793], ["Ga", 0.8333, 0.1667, 0.3793], ["N", 0.1667, 0.6667, 0.3656], ["N", 0.3333, 1.0, 0.3656], ["N", 0.1667, 0.1667, 0.3656], ["N", 0.3333, 0.5, 0.3656], ["N", 0.5, 0.8333, 0.3656], ["N", 0.5, 0.3333, 0.3656], ["N", 0.6667, 0.6667, 0.3656], ["N", 0.8333, 1.0, 0.3656], ["N", 0.6667, 0.1667, 0.3656], ["N", 0.8333, 0.5, 0.3656], ["N", 0.0, 0.8333, 0.3656], ["N", 1.0, 0.3333, 0.3656], ["H", 0.3333, 1.0, 0.3437], ["H", 0.1667, 0.1667, 0.3437], ["H", 0.3333, 0.5, 0.3437], ["H", 0.5, 0.8333, 0.3437], ["H", 0.6667, 0.6667, 0.3437], ["H", 0.6667, 0.1667, 0.3437], ["H", 0.8333, 0.5, 0.3437], ["H", 0.0, 0.8333, 0.3437], ["H", 1.0, 0.3333, 0.3437], ["Ga", 0.0011, 0.499, 0.9985], ["Ga", 0.1585, 0.8281, 0.9988], ["Ga", 0.998, 0.0038, 0.9999], ["Ga", 0.1685, 0.3372, 0.0041], ["Ga", 0.3331, 0.6709, 0.0011], ["Ga", 0.3328, 0.1652, 0.0063], ["Ga", 0.493, 0.5012, 0.9984], ["Ga", 0.6693, 0.8328, 0.997], ["Ga", 0.5051, 0.9986, 0.0002], ["Ga", 0.6682, 0.333, 0.0012], ["Ga", 0.829, 0.6598, 0.9996], ["Ga", 0.8342, 0.1677, 0.0003], ["N", 0.1623, 0.6677, 0.0144], ["N", 0.3311, 0.9955, 0.0123], ["N", 0.1682, 0.1675, 0.0153], ["N", 0.3332, 0.5035, 0.0151], ["N", 0.5062, 0.8348, 0.0137], ["N", 0.4993, 0.3353, 0.0131], ["N", 0.6631, 0.6625, 0.0123], ["N", 0.8308, 0.999, 0.0137], ["N", 0.669, 0.168, 0.0148], ["N", 0.8338, 0.4976, 0.0142], ["N", 0.9951, 0.8345, 0.0128], ["N", 0.0007, 0.3347, 0.0148], ["Ga", 0.1654, 0.6661, 0.0555], ["Ga", 0.3329, 0.9971, 0.0558], ["Ga", 0.1653, 0.1663, 0.057], ["Ga", 0.3341, 0.5014, 0.0563], ["Ga", 0.5019, 0.8335, 0.0553], ["Ga", 0.5016, 0.3358, 0.056], ["Ga", 0.6663, 0.6668, 0.0547], ["Ga", 0.832, 0.9994, 0.0552], ["Ga", 0.6678, 0.167, 0.056], ["Ga", 0.8345, 0.5001, 0.0556], ["Ga", 0.999, 0.8334, 0.055], ["Ga", 0.9991, 0.3341, 0.056], ["N", 0.0, 0.5, 0.0695], ["N", 0.1667, 0.8333, 0.0695], ["N", 0.0, 0.0, 0.0695], ["N", 0.1667, 0.3333, 0.0695], ["N", 0.3333, 0.6667, 0.0695], ["N", 0.3333, 0.1667, 0.0695], ["N", 0.5, 0.5, 0.0695], ["N", 0.6667, 0.8333, 0.0695], ["N", 0.5, 0.0, 0.0695], ["N", 0.6667, 0.3333, 0.0695], ["N", 0.8333, 0.6667, 0.0695], ["N", 0.8333, 0.1667, 0.0695], ["Ga", 0.0, 0.5, 0.1115], ["Ga", 0.1667, 0.8333, 0.1115], ["Ga", 0.0, 0.0, 0.1115], ["Ga", 0.1667, 0.3333, 0.1115], ["Ga", 0.3333, 0.6667, 0.1115], ["Ga", 0.3333, 0.1667, 0.1115], ["Ga", 0.5, 0.5, 0.1115], ["Ga", 0.6667, 0.8333, 0.1115], ["Ga", 0.5, 0.0, 0.1115], ["Ga", 0.6667, 0.3333, 0.1115], ["Ga", 0.8333, 0.6667, 0.1115], ["Ga", 0.8333, 0.1667, 0.1115], ["N", 0.1667, 0.6667, 0.1253], ["N", 0.3333, 1.0, 0.1253], ["N", 0.1667, 0.1667, 0.1253], ["N", 0.3333, 0.5, 0.1253], ["N", 0.5, 0.8333, 0.1253], ["N", 0.5, 0.3333, 0.1253], ["N", 0.6667, 0.6667, 0.1253], ["N", 0.8333, 1.0, 0.1253], ["N", 0.6667, 0.1667, 0.1253], ["N", 0.8333, 0.5, 0.1253], ["N", 0.0, 0.8333, 0.1253], ["N", 1.0, 0.3333, 0.1253], ["Ga", 0.1667, 0.6667, 0.1673], ["Ga", 0.3333, 1.0, 0.1673], ["Ga", 0.1667, 0.1667, 0.1673], ["Ga", 0.3333, 0.5, 0.1673], ["Ga", 0.5, 0.8333, 0.1673], ["Ga", 0.5, 0.3333, 0.1673], ["Ga", 0.6667, 0.6667, 0.1673], ["Ga", 0.8333, 1.0, 0.1673], ["Ga", 0.6667, 0.1667, 0.1673], ["Ga", 0.8333, 0.5, 0.1673], ["Ga", 0.0, 0.8333, 0.1673], ["Ga", 1.0, 0.3333, 0.1673], ["N", 0.0, 0.5, 0.181], ["N", 0.1667, 0.8333, 0.181], ["N", 0.0, 0.0, 0.181], ["N", 0.1667, 0.3333, 0.181], ["N", 0.3333, 0.6667, 0.181], ["N", 0.3333, 0.1667, 0.181], ["N", 0.5, 0.5, 0.181], ["N", 0.6667, 0.8333, 0.181], ["N", 0.5, 0.0, 0.181], ["N", 0.6667, 0.3333, 0.181], ["N", 0.8333, 0.6667, 0.181], ["N", 0.8333, 0.1667, 0.181], ["Ga", 0.0, 0.5, 0.223], ["Ga", 0.1667, 0.8333, 0.223], ["Ga", 0.0, 0.0, 0.223], ["Ga", 0.1667, 0.3333, 0.223], ["Ga", 0.3333, 0.6667, 0.223], ["Ga", 0.3333, 0.1667, 0.223], ["Ga", 0.5, 0.5, 0.223], ["Ga", 0.6667, 0.8333, 0.223], ["Ga", 0.5, 0.0, 0.223], ["Ga", 0.6667, 0.3333, 0.223], ["Ga", 0.8333, 0.6667, 0.223], ["Ga", 0.8333, 0.1667, 0.223], ["N", 0.1667, 0.6667, 0.2368], ["N", 0.3333, 1.0, 0.2368], ["N", 0.1667, 0.1667, 0.2368], ["N", 0.3333, 0.5, 0.2368], ["N", 0.5, 0.8333, 0.2368], ["N", 0.5, 0.3333, 0.2368], ["N", 0.6667, 0.6667, 0.2368], ["N", 0.8333, 1.0, 0.2368], ["N", 0.6667, 0.1667, 0.2368], ["N", 0.8333, 0.5, 0.2368], ["N", 0.0, 0.8333, 0.2368], ["N", 1.0, 0.3333, 0.2368], ["H", 0.3333, 1.0, 0.2587], ["H", 0.1667, 0.1667, 0.2587], ["H", 0.3333, 0.5, 0.2587], ["H", 0.5, 0.8333, 0.2587], ["H", 0.6667, 0.6667, 0.2587], ["H", 0.6667, 0.1667, 0.2587], ["H", 0.8333, 0.5, 0.2587], ["H", 0.0, 0.8333, 0.2587], ["H", 1.0, 0.3333, 0.2587], ["O", 0.5864, 0.7213, 0.6887], ["Si", 0.6364, 0.8717, 0.7025], ["O", 0.237, 0.0625, 0.8905], ["O", 0.9894, 0.6499, 0.9173], ["O", 0.0599, 0.2385, 0.6986], ["O", 0.4206, 0.7312, 0.8655], ["O", 0.112, 0.2476, 0.818], ["O", 0.0274, 0.5042, 0.6427], ["O", 0.4817, 0.9317, 0.8247], ["O", 0.2365, 0.0554, 0.6962], ["O", 0.5415, 0.9425, 0.704], ["O", 0.772, 0.4654, 0.8877], ["O", 0.9465, 0.3762, 0.9029], ["Si", 0.3069, 0.407, 0.941], ["O", 0.6113, 0.543, 0.7988], ["Si", 0.0133, 0.1887, 0.9495], ["O", 0.4994, 0.2783, 0.7922], ["Si", 0.5235, 0.8213, 0.8399], ["Si", 0.6682, 0.701, 0.81], ["O", 0.2053, 0.5001, 0.6859], ["O", 0.0247, 0.0612, 0.9626], ["O", 0.3788, 0.3901, 0.8282], ["O", 0.3092, 0.8112, 0.9073], ["O", 0.45, 0.946, 0.6409], ["Si", 0.218, 0.3644, 0.6974], ["Si", 0.0733, 0.5383, 0.8114], ["Si", 0.6612, 0.319, 0.677], ["O", 0.3089, 0.2899, 0.921], ["O", 0.6683, 0.307, 0.6429], ["O", 0.1199, 0.8063, 0.9593], ["O", 0.5069, 0.1348, 0.7476], ["Sc", 0.8153, 0.8559, 0.8706], ["Sc", 0.2763, 0.8825, 0.8176], ["O", 0.2128, 0.7722, 0.8525], ["O", 0.2982, 0.4289, 0.7799], ["Sc", 0.8678, 0.1905, 0.7063], ["O", 0.2789, 0.8629, 0.751], ["O", 0.7407, 0.6592, 0.7356], ["Si", 0.595, 0.2474, 0.7706], ["O", 0.6664, 0.567, 0.6321], ["Sc", 0.8412, 0.4354, 0.9316], ["O", 0.2023, 0.5144, 0.8212], ["Si", 0.3405, 0.5311, 0.7525], ["O", 0.0047, 0.828, 0.8708], ["Sc", 0.6976, 0.112, 0.832], ["O", 0.168, 0.8252, 0.6387], ["O", 0.3275, 0.6908, 0.9638], ["Si", 0.1314, 0.9854, 0.8637], ["Si", 0.0453, 0.2081, 0.8498], ["O", 0.5457, 0.0322, 0.9626], ["Si", 0.9693, 0.7437, 0.9419], ["O", 0.5039, 0.6449, 0.7532], ["Si", 0.8433, 0.3175, 0.7697], ["O", 0.7669, 0.7379, 0.8371], ["O", 0.4194, 0.1396, 0.9351], ["Si", 0.1689, 0.5091, 0.653], ["O", 0.9778, 0.4183, 0.7881], ["O", 0.301, 0.4214, 0.727], ["O", 0.8393, 0.6266, 0.961], ["O", 0.802, 0.9858, 0.91], ["Sc", 0.3957, 0.9868, 0.7182], ["O", 0.53, 0.7152, 0.8172], ["O", 0.2486, 0.6072, 0.7514], ["O", 0.853, 0.1341, 0.64], ["Si", 0.3417, 0.1881, 0.6761], ["Si", 0.1085, 0.4052, 0.8983], ["O", 0.7043, 0.8824, 0.7341], ["Sc", 0.973, 0.6249, 0.8723], ["O", 0.7423, 0.7977, 0.7823], ["O", 0.701, 0.7319, 0.9019], ["O", 0.4954, 0.2795, 0.8877], ["O", 0.6704, 0.2084, 0.8633], ["O", 0.2624, 0.8348, 0.6862], ["Si", 0.306, 0.8263, 0.6539], ["O", 0.4433, 0.4837, 0.9603], ["O", 0.006, 0.498, 0.9593], ["Si", 0.5729, 0.165, 0.9444], ["O", 0.1935, 0.3939, 0.6377], ["Si", 0.8387, 0.9915, 0.6521], ["O", 0.3093, 0.138, 0.6429], ["O", 0.495, 0.2113, 0.6863], ["O", 0.1675, 0.3246, 0.9634], ["O", 0.8751, 0.2319, 0.7471], ["Si", 0.5207, 0.3984, 0.8156], ["Sc", 0.8142, 0.1635, 0.897], ["Si", 0.3629, 0.19, 0.9079], ["O", 0.6802, 0.9326, 0.8513], ["O", 0.0313, 0.0595, 0.8601], ["O", 0.9104, 0.7389, 0.6859], ["O", 0.1482, 0.6905, 0.793], ["Sc", 0.7039, 0.6502, 0.672], ["O", 0.8885, 0.183, 0.852], ["Sc", 0.0937, 0.8908, 0.6733], ["O", 0.7696, 0.2865, 0.6935], ["Si", 0.1738, 0.6995, 0.756], ["O", 0.6612, 0.3183, 0.9616], ["O", 0.1505, 0.5711, 0.8855], ["Si", 0.7697, 0.8434, 0.9279], ["Si", 0.6421, 0.338, 0.8709], ["O", 0.0257, 0.6329, 0.7401], ["O", 0.0333, 0.23, 0.916], ["O", 0.7165, 0.8444, 0.6387], ["Si", 0.6728, 0.7412, 0.7508], ["O", 0.9731, 0.5364, 0.8359], ["O", 0.2978, 0.6745, 0.6426], ["Si", 0.2834, 0.7283, 0.8782], ["O", 0.704, 0.2076, 0.7912], ["O", 0.696, 0.474, 0.6886], ["Sc", 0.8492, 0.5848, 0.7203], ["O", 0.9254, 0.8522, 0.9306], ["O", 0.7914, 0.9879, 0.6858], ["Sc", 0.1933, 0.6699, 0.9369], ["O", 0.3226, 0.3231, 0.6803], ["O", 0.6862, 0.2071, 0.9191], ["O", 0.2451, 0.4861, 0.921], ["O", 0.2155, 0.0034, 0.8342], ["O", 0.7446, 0.383, 0.7573], ["O", 0.6163, 0.3915, 0.8406], ["O", 0.9836, 0.9837, 0.6454], ["Si", 0.2509, 0.4003, 0.8125], ["O", 0.1442, 0.3406, 0.87], ["O", 0.8788, 0.1926, 0.9618], ["O", 0.6993, 0.8255, 0.9588]]}, "definitions": "The barrier for holes is the channel's valence edge less the insulator's, and that for electrons is the insulator's conduction edge less the channel's. By our own rule, the glass's valence edge passes over one filled level for every 20 anions, which in oxides usually puts it 0.2 to 0.7 eV under the highest, and with nitrogen can put it further. Its conduction edge passes over up to as many empty levels that are spread over fewer than ten atoms.", "run_times": ["r²SCAN and HSE06 on the channel's crystal (4 atoms): 11 s on 16 vCPUs (Intel Xeon).", "melt, quench and vibrations of the glass with PET-MAD, 6 runs (114 atoms): 978 to 2,525 s each on 4 vCPUs (AMD EPYC, Intel Xeon).", "r²SCAN relaxation of the glass in the DFT code, 6 runs (114 atoms): 125 to 663 s each on 16 vCPUs (AMD EPYC, Intel Xeon).", "levels of the glass in the DFT code, once with HSE06 and twice with dielectric-dependent PBE0, 6 runs (114 atoms): 268 to 544 s each on 16 vCPUs (AMD EPYC, Intel Xeon).", "melt and quench of the insulator on the channel with PET-MAD, 10 runs (291 atoms): 796 to 1,895 s each on 16 vCPUs (AMD EPYC, Intel Xeon).", "r²SCAN relaxation of the stack in the DFT code, 10 runs (381 atoms): 300 to 758 s each on 16 vCPUs (AMD EPYC)."]}